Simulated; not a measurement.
{"material": "amorphous C₈₀Si₂₀ at 2.629 g/cm³", "family": "covalent amorphous films", "design": {"base": "C", "second": "Si", "second_percent": 20, "third": null, "third_percent": 0, "fourth": null, "fourth_percent": 0, "packing": 89}, "nominal_atomic_percent": {"C": 80.0, "Si": 20.0}, "method": "One cell of this glass, which learned potentials quenched from the melt and DFT then relaxed. One cell's values scatter about the glass's. Springs hindered gas molecules from forming while it was hot, and where there is Si they also hinder any O from bonding to C or H. The density is an input. So fast a quench leaves far more dangling bonds than a real film has, and the composition may really crystallise or unmix. VASP then calculated the cells in r²SCAN+rVV10 at one k-point, without spin. A learned potential proposes how the ions follow a strain or a field, and directions in which it slides are pinned. That can leave one cell's modulus a fifth too high. The moduli are Voigt's averages, an upper bound. Neighbours are counted within 0.4 Å of the sum of their covalent radii but not across four-membered rings, and their means are over the atoms other than hydrogen. The mean bond length averages each kind of bond's median, and leaves out bonds to hydrogen. The formation energy is from the elements' crystals and molecules, with no correction. The electrons' responses are plain r²SCAN's. The spectrum is of independent electrons on a finer mesh, with the empty bands raised by HSE06's shift. The index is at 633 nm, from ε∞ in a finite field, with that spectrum's dispersion.", "check_against_measurements": {"summary": "Against measurements on deposited films, at their measured densities, this method's mean error, and its root-mean-square error in a change, were: Young's modulus 15% high and 31% (9 cases, and 4 with no value); index 31% high and 76% (10 cases, and 7 with no value); dielectric constant κ 4% low and 23% (13 cases, and 1 with no value). Over amorphous materials of all sorts, they were 1% high and 2% for 50 bond lengths, and 1% high and 13% for 53 coordination numbers. The index did no better than predicting no change. No formation energy or thermal conductivity was compared.", "properties": {"Young's modulus": {"bar": "missed, with an error in a change of 31%, against a bar of 22% and 143% for predicting no change", "least_change_taken_as_resolved": "37%"}, "dielectric constant κ": {"bar": "missed, with an error in a change of 23%, against a bar of 15% and 40% for predicting no change", "least_change_taken_as_resolved": "27%"}, "mean bond length": {"bar": "missed, with an error in a change of 2.7% among films, against a bar of 2% and 22% for predicting no change", "least_change_taken_as_resolved": "4%"}, "mean coordination number": {"bar": "missed, with an error in a change of 13% (15% among films), against a bar of 10% and 69% for predicting no change", "least_change_taken_as_resolved": "17%"}}, "failed": {"refractive index": "an error in a change of 76%, against a bar of 3.5% and 18% for predicting no change"}}, "atoms_in_the_cell": {"C": 80, "Si": 20}, "density_g_per_cm3": 2.629, "youngs_modulus_gpa": 258.071, "mean_coordination": 3.52, "mean_bond_length_angstrom": 1.667, "formation_energy_ev_per_atom": 0.517, "pressure_gpa": 5.718, "bulk_modulus_gpa": 180.214, "shear_modulus_gpa": 102.301, "hse06_gap_between_levels_at_gamma_ev": 0.319, "failures": ["It gave no response to a field. Its gap in r²SCAN is under 0.25 eV, which is too narrow for a finite field."], "structure_from_the_learned_potential": {"cubic_cell_side_angstrom": 9.871, "positions_angstrom": {"C": [[0.66, 6.018, 8.347], [8.07, 6.668, 3.785], [8.148, 1.21, 4.352], [6.273, 3.379, 2.961], [5.151, 5.723, 7.966], [2.277, 6.517, 6.601], [2.052, 5.292, 4.446], [1.975, 7.468, 1.779], [6.73, 1.826, 0.66], [1.217, 6.615, 0.806], [0.737, 0.519, 2.768], [2.872, 7.531, 7.413], [9.046, 4.577, 6.298], [1.902, 3.858, 4.089], [7.465, 6.979, 5.174], [4.085, 9.509, 9.039], [3.663, 4.806, 0.628], [2.142, 1.57, 5.213], [3.645, 3.322, 5.629], [4.162, 8.861, 1.887], [3.106, 8.288, 1.17], [9.298, 8.57, 5.299], [7.985, 3.831, 9.73], [2.527, 2.943, 4.896], [0.592, 5.693, 4.611], [2.836, 5.638, 5.656], [3.9, 3.609, 8.338], [8.473, 3.818, 5.176], [6.904, 7.158, 7.93], [7.592, 3.536, 2.371], [5.17, 0.097, 9.782], [8.38, 8.564, 9.834], [9.453, 5.2, 8.662], [7.858, 3.599, 8.31], [3.136, 8.544, 9.634], [8.754, 4.458, 7.662], [3.569, 3.663, 9.669], [0.199, 5.465, 5.992], [6.103, 1.204, 9.472], [4.664, 2.369, 5.881], [5.561, 2.196, 2.744], [6.334, 6.341, 5.708], [1.019, 8.264, 2.713], [3.413, 0.493, 8.03], [4.736, 5.722, 0.569], [4.222, 2.533, 2.398], [1.72, 9.519, 3.222], [3.031, 9.597, 3.881], [5.541, 9.319, 3.916], [9.236, 9.415, 0.761], [5.485, 6.068, 9.338], [0.981, 6.071, 6.981], [0.881, 1.39, 5.646], [5.152, 9.596, 1.235], [6.059, 6.444, 7.09], [7.032, 2.737, 7.573], [9.687, 9.293, 2.188], [8.975, 4.823, 0.059], [3.053, 4.657, 1.955], [8.48, 8.813, 8.394], [6.774, 8.998, 3.197], [5.31, 4.507, 3.164], [2.461, 7.622, 8.747], [6.973, 1.15, 5.264], [4.068, 3.881, 2.665], [4.532, 1.066, 5.327], [6.147, 1.641, 8.104], [4.208, 9.097, 3.337], [1.457, 6.727, 9.314], [9.118, 0.174, 7.897], [3.928, 4.711, 6.042], [4.317, 4.728, 7.523], [7.392, 3.1, 0.872], [6.634, 6.963, 9.324], [3.184, 0.487, 5.154], [0.322, 1.916, 2.806], [8.185, 7.886, 5.993], [7.433, 7.572, 0.446], [7.895, 7.976, 7.417], [5.679, 0.438, 4.918]], "Si": [[0.025, 7.313, 4.051], [7.036, 7.389, 2.331], [7.556, 0.961, 7.065], [9.851, 0.882, 9.499], [0.423, 9.679, 6.428], [2.219, 0.612, 9.518], [4.396, 1.991, 7.63], [2.91, 6.215, 2.92], [5.152, 6.19, 2.323], [8.463, 9.416, 3.764], [0.09, 5.254, 1.482], [6.376, 0.692, 2.124], [8.395, 1.915, 2.618], [5.518, 4.886, 5.012], [1.407, 3.443, 2.305], [6.688, 3.047, 5.722], [3.016, 2.274, 0.994], [2.693, 9.265, 6.735], [9.531, 2.342, 4.717], [8.805, 4.939, 3.543]]}}, "structure_relaxed_by_dft": {"cubic_cell_side_angstrom": 9.871, "positions_angstrom": {"C": [[0.647, 6.067, 8.339], [8.046, 6.661, 3.768], [8.215, 1.212, 4.386], [6.294, 3.331, 3.13], [5.102, 5.753, 7.942], [2.277, 6.548, 6.58], [2.017, 5.276, 4.469], [2.014, 7.443, 1.789], [6.634, 1.936, 0.672], [1.259, 6.595, 0.818], [0.772, 0.495, 2.752], [2.851, 7.557, 7.422], [9.016, 4.626, 6.282], [1.77, 3.824, 4.13], [7.44, 6.972, 5.155], [4.069, 9.547, 9.051], [3.616, 4.798, 0.63], [2.152, 1.56, 5.225], [3.641, 3.313, 5.577], [4.209, 8.841, 1.897], [3.139, 8.28, 1.179], [9.297, 8.548, 5.303], [7.951, 3.894, 9.736], [2.525, 2.923, 4.876], [0.577, 5.712, 4.603], [2.831, 5.639, 5.651], [3.879, 3.617, 8.325], [8.457, 3.837, 5.179], [6.868, 7.16, 7.921], [7.603, 3.529, 2.407], [5.147, 0.151, 9.794], [8.395, 8.516, 9.824], [9.415, 5.273, 8.65], [7.828, 3.652, 8.307], [3.135, 8.581, 9.649], [8.711, 4.525, 7.654], [3.532, 3.665, 9.666], [0.174, 5.505, 5.987], [6.056, 1.287, 9.473], [4.68, 2.367, 5.85], [5.58, 2.157, 2.795], [6.29, 6.371, 5.676], [1.046, 8.251, 2.704], [3.407, 0.524, 8.024], [4.673, 5.732, 0.559], [4.264, 2.516, 2.367], [1.75, 9.488, 3.223], [3.06, 9.551, 3.89], [5.578, 9.267, 3.959], [9.304, 9.34, 0.732], [5.44, 6.084, 9.333], [0.972, 6.102, 6.966], [0.893, 1.388, 5.695], [5.19, 9.591, 1.233], [5.995, 6.485, 7.078], [7.078, 2.729, 7.568], [9.732, 9.255, 2.187], [8.953, 4.883, 0.053], [3.04, 4.632, 2.005], [8.504, 8.757, 8.381], [6.782, 8.978, 3.218], [5.309, 4.476, 3.201], [2.449, 7.643, 8.753], [7.016, 1.114, 5.287], [4.099, 3.854, 2.658], [4.559, 1.054, 5.307], [6.174, 1.644, 8.099], [4.239, 9.039, 3.359], [1.458, 6.741, 9.321], [9.145, 0.124, 7.897], [3.922, 4.705, 6.024], [4.278, 4.736, 7.507], [7.353, 3.166, 0.882], [6.595, 6.968, 9.321], [3.209, 0.484, 5.126], [0.353, 1.89, 2.806], [8.192, 7.855, 5.986], [7.42, 7.565, 0.445], [7.899, 7.936, 7.404], [5.719, 0.404, 4.95]], "Si": [[9.862, 7.299, 4.011], [7.024, 7.381, 2.325], [7.576, 0.958, 7.078], [9.824, 0.875, 9.501], [0.428, 9.663, 6.413], [2.219, 0.671, 9.503], [4.42, 2.016, 7.607], [2.926, 6.192, 2.962], [5.151, 6.142, 2.322], [8.483, 9.407, 3.775], [0.12, 5.236, 1.466], [6.46, 0.712, 2.091], [8.417, 1.893, 2.642], [5.52, 4.885, 5.013], [1.434, 3.403, 2.303], [6.72, 3.024, 5.667], [3.035, 2.277, 0.992], [2.695, 9.29, 6.729], [9.625, 2.4, 4.716], [8.734, 4.898, 3.52]]}}, "run_times": ["melt and quenches on learned NEPs in LAMMPS, and an anneal on PET-MAD-S 1.6, 6 runs (100 atoms): 5,521 to 5,740 s each on 4 vCPUs (AMD EPYC).", "r²SCAN+rVV10 relaxation in VASP, 5 runs (100 atoms): 312 to 666 s each on 16 vCPUs (AMD EPYC, Intel Xeon).", "r²SCAN response to a field in VASP, with no result, 3 runs: 44 to 2,708 s each on 16 vCPUs (AMD EPYC).", "r²SCAN+rVV10 elastic constants in VASP, 5 runs (100 atoms): 510 to 1,223 s each on 16 vCPUs (AMD EPYC).", "HSE06 levels in VASP, 4 runs (100 atoms): 52 to 89 s each on 16 vCPUs (AMD EPYC).", "r²SCAN optical spectrum in VASP, 4 runs (100 atoms): 320 to 391 s each on 16 vCPUs (AMD EPYC, Intel Xeon).", "r²SCAN response to a field in VASP (100 atoms): 2,124 s on 16 vCPUs (AMD EPYC).", "a step, with no result: 316 s on 16 vCPUs (AMD EPYC)."]}